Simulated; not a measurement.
{"fragment": "CH3N(CH2)CH3", "formula": "C3H8N", "face": "RuAl(110)", "about": "Part of a network of reactions for the thermal atomic layer deposition of RuAl on itself. The slab was cut from the crystal at rev-vdW-DF2's lattice (a = 2.993 Å), and is 6.3 Å thick, with its lowest 50% of atoms held and Al and Ru outermost. In rev-vdW-DF2 its surface energy is 42% above that of the lowest face that was tried, (100), at chemical potentials midway between those of the film's equilibria with its two neighbouring solids. In rev-vdW-DF2's tests of this slab with Cl, CO and an adatom, a finer k-mesh than the energies' moved an energy of adsorption by up to 0.007 eV (0.4%), a wider cell (where the site was the same) by 0.01 eV (0.6%), and more held layers by 0.05 eV (2.7%), where the percentages are of those energies' mean size. The clean slab has no moment in rev-vdW-DF2, but r²SCAN+rVV10 has a magnetic state that is 1 meV an atom lower, which isn't used.", "method": "Plane-wave PAW DFT. rev-vdW-DF2 made the structures and vibrations, from starts that learned potentials proposed, and r²SCAN+rVV10, optB88-vdW and RPBE are single points on those structures. optB88-vdW is close kin to rev-vdW-DF2, so their agreement shows little, and RPBE has no dispersion, so it binds large fragments too weakly. A star marks what is adsorbed. Each fragment is alone in its cell on a clean face, where a film that grows is crowded and rough. Energies are electronic, with no zero-point energy unless they say so. The slab is Al32Ru32, with its lowest 32 atoms held, in a cell of 1.01 nm² by 22.5 Å, with a dipole correction. Its k-mesh is 2×2 shifted for structures and 3×3 for energies, which are extrapolated from a Gaussian smearing of 0.2 eV. Each energy had a search for lower electronic states. rev-vdW-DF2's also tested for a magnet, and the other methods have spin only where it found one. Free molecules and solids were relaxed in rev-vdW-DF2 too, in cells and meshes of their own, and each method has one cutoff for them and the slab. Atoms count as bonded within 1.22 times the sum of their covalent radii plus 0.1 Å, and hollows of different stacking aren't told apart. Wavenumbers are with the slab held still, so by the reduced mass the stretch of a bond to one of its atoms is too low, by up to about half where that atom is much the lighter.", "search": "The learned potential PET-MAD relaxed 112 starts, which were made by docking it at random sites. It then tried 64 changes to the lowest. Another learned potential relaxed 144 more starts. DFT relaxed 5 of the proposed structures.", "known_errors": ["Against 9 binding energies of H, O and small molecules on Ru, Rh and Ir, derived from measurements, the mean absolute error was 0.33 eV (29% of the mean size) in rev-vdW-DF2, 0.49 (43%) in r²SCAN+rVV10, 0.33 (29%) in optB88-vdW and 0.29 (25%) in RPBE. In rev-vdW-DF2, all of them were too strong. RPBE's error is mostly that of NH₃ and two alkanes, which it binds too weakly or not at all. In rev-vdW-DF2, 7 differences between them of over 0.2 eV (0.61 on average) were 25% off, and 100% had the right sign. So rev-vdW-DF2 missed our pass mark (0.2 eV and 25%, with differences under 50% off and 85% right in sign). Trends between faces are barely tested. No measured case had a halogen, a precursor or a large ligand, or was on Mo or a compound.", "A random 75 early fragments were searched again, about three times as hard and from another seed. In rev-vdW-DF2 that found a state over 0.1 eV lower (3% of a mean formation energy) in 6 of them, by at most 0.8 eV. The larger ones among them had had about 50 to 65 starts on PET-MAD, where later ones have 112."], "formation_energy_eV": {"reaction": "3 CH4(g) + NH3(g) → CH3N(CH2)CH3* + 3.5 H2(g)", "rev-vdW-DF2": 1.93, "r²SCAN+rVV10": 2.11, "optB88-vdW": 1.97, "RPBE": 3.53, "range": "1.60 eV, 67% of their mean size (0.18 eV without RPBE)", "signs": "agree"}, "in_rev-vdW-DF2": {"bonded": "C to 1 Al and 2 Ru; N to 1 Ru", "bonds_to_the_slab_Å": {"C1–Ru(s)": [2.21, 2.37], "C1–Al(s)": [2.48], "N4–Ru(s)": [2.17]}, "own_bonds_Å": {"C1–H2": 1.15, "C1–N4": 1.46, "N4–C5": 1.48, "N4–C9": 1.48}, "bader_charge_e": -0.24, "bader_charges_e": {"C1": -0.06, "N4": -0.95, "C5": 0.3, "C9": 0.3}, "work_function_eV": {"clean": 4.91, "with_it": 3.8}, "d_band_centre_of_the_bonded_atoms_when_clean_eV": -0.83, "largest_move_of_a_slab_atom_Å": 0.24, "wavenumbers_cm-1": "69 77 125 189 203 264 287 349 425 461 494 705 782 972 990 1051 1084 1131 1167 1207 1243 1331 1384 1409 1418 1425 1439 1443 2454 2902 2907 2926 2988 3005 3023 3043", "poses_and_their_eV_above_it_on_the_structures_mesh": [["C to 1 Al and 2 Ru; N to 1 Ru", 0.0], ["C to 1 Ru; N to 1 Ru", 0.03], ["C to 1 Al and 2 Ru; H to 1 Ru; N to 1 Al", 0.19]], "structure_Å": "C1 0.00 0.00 1.80; H2 -0.16 -1.11 2.03; H3 -0.85 0.55 2.24; N4 1.26 0.50 2.35; C5 1.11 1.70 3.20; H6 0.78 1.41 4.22; H7 2.09 2.20 3.26; H8 0.39 2.39 2.76; C9 2.12 -0.49 3.03; H10 2.12 -1.44 2.48; H11 3.14 -0.11 3.07; H12 1.74 -0.66 4.05; Al(s) -1.32 0.90 -0.08; Ru(s) 1.29 0.83 0.21; Ru(s) -0.35 -1.56 0.06"}, "run_times": ["a search for a fragment's poses with the learned potential PET-MAD (76 atoms): 276 s on 16 vCPUs (AMD EPYC).", "relaxations with a learned potential, and not DFT (76 atoms): 24 s on one shared H100.", "rev-vdW-DF2 relaxation of a slab, 6 runs (64 to 76 atoms): 22 to 281 s each on 16 vCPUs (AMD EPYC, Intel Xeon).", "rev-vdW-DF2 single point on a slab, with a search for lower electronic states, 4 runs (64 to 76 atoms): 40 to 566 s each on 16 vCPUs (Intel Xeon).", "r²SCAN+rVV10 single point on a slab, with a search for lower electronic states, 2 runs (64 to 76 atoms): 60 to 150 s each on 16 vCPUs (AMD EPYC, Intel Xeon).", "optB88-vdW single point on a slab, with a search for lower electronic states, 2 runs (64 to 76 atoms): 36 to 61 s each on 16 vCPUs (AMD EPYC, Intel Xeon).", "RPBE single point on a slab, with a search for lower electronic states, 2 runs (64 to 76 atoms): 22 to 44 s each on 16 vCPUs (Intel Xeon).", "rev-vdW-DF2 force constants of an adsorbate by finite differences in the DFT code, 2 runs (76 atoms): 532 to 755 s each on 16 vCPUs (Intel Xeon)."]}